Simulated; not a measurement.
{"formula": "Cs2SrBr2Cl2", "space_group": "I4/mmm", "property": "spin–orbit splittings at the band edges", "method": {"name": "r²SCAN with spin–orbit coupling", "program": "dft", "known_error": "In our tests on 11 semiconductors with no atom heavier than tellurium, r²SCAN's split-off energies were typically 5% under the measured ones (in Carrier and Wei, arXiv:cond-mat/0403409), while its gaps are usually too narrow, and its spin splittings have had only one test against measurement (Sakano et al., arXiv:1205.3005)."}, "notes": ["The bands, and so the gap, were made self-consistent with spin–orbit coupling, with no atom moved.", "The crystal has an inversion, which with time reversal keeps every level twofold, so no band's spins are split.", "The remaining notes are on the crystal's structure and ground state.", "The gap of a halide in r²SCAN+rVV10 is typically 25 to 35% too narrow, by our tests."], "structure": {"cell": {"a": 5.58, "c": 18.066}, "sites": [["Cs", "4e", 0, 0, 0.362], ["Sr", "2a", 0, 0, 0], ["Br", "4e", 0, 0, 0.1664], ["Cl", "4c", 0, 0.5, 0]], "relaxed_in": "r²SCAN+rVV10", "starting_structure": "a calculated one, made by putting other elements into a structure from the Materials Project or the Crystallography Open Database and relaxing it with the learned potential PET-OMat"}, "values": {"r²SCAN_gap_without_the_coupling_eV": 5.25, "r²SCAN_gap_with_the_coupling_eV": 5.13, "valence_top_at": "Γ", "conduction_bottom_at": "Γ", "valence_spin_splitting_meV": 0, "valence_spin_splitting_coefficient_α_eV_Å": 0, "conduction_spin_splitting_meV": 0, "conduction_spin_splitting_coefficient_α_eV_Å": 0}, "ground_state": {"method": "r²SCAN+rVV10", "program": "dft", "energy_above_hull_meV_per_atom": 29, "magnetic_order": "none"}, "notes_on_the_results": {"notes": ["Without the coupling, neither edge is a threefold level that lies clear of the other bands, so no split-off energy is given."]}, "run_times": {"this_property": ["r²SCAN single point, 2 runs (7 atoms): 8 s (147 k-points) and 9 s (32 k-points) on 4 vCPUs (Intel Xeon).", "r²SCAN single point with band energies, 3 runs (7 atoms, 32 k-points): from 8 s (bands at 10 k-points) to 15 s (bands at 50 k-points) on 4 vCPUs (Intel Xeon), summing to 32 s.", "r²SCAN+SOC single point with band energies (7 atoms, 32 k-points, with a search for the band edges over many further k-points): 39 s on 16 vCPUs (Intel Xeon).", "Together these used 14 vCPU-minutes."]}}